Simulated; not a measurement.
{"formula": "La5Ni2Bi", "space_group": "I4/mcm", "property": "magnetic moments under pressure", "method": {"name": "r²SCAN, from cells of slightly less and more volume with the shape and atoms relaxed, at 0 K", "program": "dft", "known_error": "In our tests of r²SCAN on three strongly magnetic metals, the net moment's fall with pressure was within 12% of the measured one in two of them, but three times too small in YFe₂, and in 29 crystals whose d ln m/d ln V was 1 or more, another meta-GGA found no magnetic order in half, and typically differed by a factor of two in the rest."}, "notes": ["The values leave out spin–orbit coupling."], "caution": "Some of these results are doubtful; see the notes after them.", "values": {"log_moment_slope_with_log_volume": -0.06, "hydrostatic_bulk_modulus_GPa": 47.9}, "structure": {"cell": {"a": 8.149, "c": 13.975}, "sites": [["La", "4c", 0, 0, 0], ["La", "16l", 0.1527, 0.6527, 0.1337], ["Ni", "8h", 0.3599, 0.8599, 0], ["Bi", "4a", 0, 0, 0.25]], "relaxed_in": "r²SCAN", "starting_structure": "a calculated one from the Alexandria database"}, "ground_state": {"method": "r²SCAN", "program": "dft", "energy_above_hull_meV_per_atom": 57, "magnetic_order": "ferromagnetic"}, "notes_on_the_results": {"notes": ["With 2% less and more volume (steps of 0.02 in ln V), and the shape and atoms relaxed, in the same magnetic order, the pressure changes by +0.99 and −0.92 GPa, which is a bulk modulus of 47.9 GPa. Each 1% of volume changes a by 0.30% and c by 0.39%.", "The integral of the spin density's size, which is 0.23 μB per atom, changes by +0.09% when squeezed and by −0.17% when stretched, so d ln m/d ln V is −0.06. The net moment changes by −0.001 and −0.005 μB per formula unit.", "In this method a strain lowers the structure's energy, so it is mechanically unstable, and these results are for it with its symmetry kept.", "The remaining notes are on the crystal's structure and ground state.", "DFT often gives a metal weak moments that the real one lacks, so this one's may not be real."]}, "run_times": {"this_property": ["r²SCAN relaxation in a fixed cell, 7 runs (16 atoms, 200 k-points, spin-polarised): from 75 s (1 step) to 3.6 min (5 steps) on 16 vCPUs (Intel Xeon), summing to 13 min."]}}